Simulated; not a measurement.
{"material": "amorphous Co₅₃Fe₂₇Zr₁₄Si₆", "nominal_atomic_percent": {"Co": 53.0, "Fe": 27.0, "Si": 6.0, "Zr": 14.0}, "how_its_cells_were_made": "The learned potential PET-OMat-S 1.0 cooled 4 melts of about 100 atoms (starting temperature 1900 to 2100 K) at 21 to 23 K/ps, with its pressure corrected to DFT's, to 45% of their starting temperature, and then to 300 K in a few ps. VASP, in r²SCAN at one k-point, with collinear spin from a ferromagnetic start, then relaxed each glass's atoms and volume at 0 K. So fast a quench leaves more disorder than a real glass has, and the composition may really crystallise or unmix.", "cell": "Number 4 of 4. One cell's values scatter about the glass's.", "atoms_in_the_cell": {"Co": 54, "Fe": 27, "Si": 6, "Zr": 14}, "structure": {"method": "A learned potential's quench, relaxed in r²SCAN by VASP.", "cubic_cell_side_angstrom": 10.875, "positions_angstrom": {"Co": [[2.93, 3.11, 7.91], [6.14, 0.09, 9.81], [9.54, 10.48, 6.78], [5.41, 5.61, 5.49], [1.68, 9.27, 1.63], [10.76, 1.31, 10.17], [9.25, 4.6, 8.74], [0.09, 1.7, 4.66], [5.09, 0.83, 2.63], [8.86, 1.75, 8.64], [5.59, 1.36, 5.03], [1.6, 10.2, 9.8], [3.64, 1.27, 6.39], [9.5, 6.44, 4.3], [0.85, 3.07, 0.58], [7.36, 8.22, 2.13], [1.26, 2.63, 3.0], [3.18, 8.38, 0.15], [1.96, 0.53, 4.97], [9.95, 10.32, 9.18], [10.48, 10.21, 0.63], [4.25, 6.46, 10.06], [7.13, 4.27, 7.17], [4.16, 10.45, 4.72], [5.57, 8.48, 10.78], [1.87, 6.56, 10.85], [9.75, 7.99, 6.07], [3.05, 5.07, 6.22], [5.32, 10.21, 6.82], [7.59, 0.63, 6.21], [8.96, 3.37, 3.6], [5.68, 6.33, 3.27], [2.46, 9.05, 4.21], [2.86, 4.3, 10.36], [2.76, 9.69, 6.93], [7.16, 6.79, 6.64], [8.36, 0.87, 0.1], [3.6, 2.14, 4.09], [7.49, 1.45, 2.62], [6.45, 8.65, 8.45], [9.24, 9.05, 4.1], [3.68, 0.62, 8.53], [5.53, 4.39, 0.1], [0.7, 4.6, 7.01], [2.23, 7.05, 2.48], [4.21, 9.32, 8.98], [3.45, 6.81, 4.45], [7.86, 3.42, 1.27], [0.09, 8.26, 10.18], [4.8, 4.56, 8.29], [10.1, 4.41, 1.87], [9.51, 3.22, 10.6], [0.37, 9.02, 7.82], [8.96, 8.05, 8.23]], "Fe": [[1.97, 3.02, 5.65], [2.35, 5.56, 8.51], [0.05, 5.26, 10.59], [5.18, 8.26, 5.22], [3.35, 4.56, 3.8], [0.23, 10.5, 3.13], [4.71, 3.46, 5.9], [1.62, 4.94, 1.72], [7.52, 9.06, 6.35], [1.33, 0.83, 1.12], [3.99, 5.7, 1.53], [9.01, 0.74, 4.35], [7.27, 3.35, 9.71], [4.56, 2.58, 9.8], [0.52, 7.87, 3.9], [8.78, 10.22, 2.13], [7.68, 5.03, 4.9], [7.98, 5.57, 2.56], [7.3, 2.75, 5.25], [9.87, 1.73, 1.9], [10.86, 6.56, 8.56], [0.44, 9.8, 5.52], [9.39, 5.75, 6.65], [6.11, 1.9, 0.65], [8.53, 5.62, 0.24], [0.55, 3.42, 8.98], [2.2, 8.03, 8.88]], "Si": [[7.8, 10.52, 8.34], [6.28, 6.5, 0.98], [2.84, 0.21, 2.84], [6.47, 10.34, 1.25], [2.24, 1.86, 9.92], [7.39, 7.45, 4.35]], "Zr": [[8.21, 8.81, 10.59], [0.99, 0.91, 7.56], [6.72, 10.15, 4.03], [5.94, 3.66, 3.12], [10.29, 7.33, 1.74], [9.59, 2.96, 6.44], [3.46, 2.78, 1.5], [4.52, 8.58, 2.45], [4.41, 7.24, 7.42], [1.45, 7.18, 6.28], [6.02, 1.86, 7.75], [0.59, 4.91, 4.26], [3.91, 10.86, 0.27], [6.9, 6.16, 9.14]]}}, "density": {"method": "The volume that VASP's r²SCAN gave after the learned potential's quench.", "known_error": "Against 31 measured amorphous metals it was 3% high on average, and its root-mean-square error in a change was 9%.", "g_per_cm3": 7.92}}